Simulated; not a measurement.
{"formula": "Ca10(O2)(PO4)6", "space_group": "P-3", "property": "lattice thermal conductivity", "of": {"temperature_K": 600}, "method": {"name": "the phonons' Boltzmann equation with three-phonon, four-phonon and isotope scattering, and wave-like tunnelling between branches, on forces from r²SCAN", "program": "The DFT code, phono3py 4.13 and FourPhonon 1.3, with our own scripts for the force constants", "known_error": "In our tests near 300 K, some in PBEsol, crystals that were too anharmonic for this method or had imaginary modes came out at 0.3 to 4 times the measured value."}, "notes": ["The crystal is taken as perfectly ordered, and any mixing of its elements on one kind of site, as in a solid solution, would usually lower the conductivity, and greatly if their masses differ widely.", "An element's sites are numbered in the order in which the structure lists them.", "Wavevectors q are in the reciprocal axes of the conventional cell.", "The remaining notes are on the crystal's structure and ground state.", "The gap in r²SCAN is typically 20 to 30% too narrow, by our tests."], "caution": "Some of these results are doubtful; see the notes after them.", "structure": {"cell": {"a": 9.35, "c": 6.839}, "sites": [["Ca", "2d", "1/3", "2/3", 0.0133], ["Ca", "2d", "1/3", "2/3", 0.5172], ["Ca", "6g", -0.0078, 0.2396, 0.2414], ["P", "6g", 0.0283, 0.6316, 0.2538], ["O", "2c", 0, 0, 0.1105], ["O", "6g", 0.0704, 0.7596, 0.4173], ["O", "6g", 0.0982, 0.7286, 0.0622], ["O", "6g", 0.1177, 0.5323, 0.287], ["O", "6g", 0.1596, 0.4832, 0.7569]], "relaxed_in": "r²SCAN", "starting_structure": "a guess, made by putting other elements into another crystal's structure, and relaxing or resizing it with learned potentials"}, "values": {"conductivity_W_per_m_K": null}, "ground_state": {"method": "r²SCAN", "program": "dft", "energy_above_hull_meV_per_atom": 0, "magnetic_order": "none"}, "notes_on_the_results": {"notes": ["The conductivity isn't settled, since at 600 K the calculated widths of its phonons are on average 9.0% of their frequencies, and we trust this perturbation theory only up to 8%. Without four-phonon scattering, whose calculated rates are unsure once they are so high, the mean width would be 5.0%. The fitted force constants give no imaginary phonon.", "The solution itself came to 1.24 W/(m K), as a mean over directions. That and the figures below may be far off, and count as no values. In our tests, crystals that were too anharmonic mostly came out at 0.4 to 0.9 times their measured conductivities, but CuI at 4 times. The force constants were fitted to the forces in 48 randomly displaced supercells, with Born charges found by perturbation theory with r²SCAN.", "By direction, the solution came to 1.19 W/(m K) in the plane of a and b, and 1.34 along c.", "The heat capacity is 2.96 MJ/(m³ K). In displacements as large as classical thermal motion's, the cubic forces are 19% of the harmonic ones. The strongest bonds set that figure, which says little of a loosely held atom. Over all the modes, most of which carry little heat, the phonons' widths are on average 9.0% of their frequencies, and would be 5.0% without four-phonon scattering. Four-phonon collisions make 27% of the scattering of those that carry the heat.", "Half of the heat is carried by phonons below 73 cm⁻¹, and nine tenths below 254, in a spectrum that reaches 1136 and whose widest gap runs from 612 to 826. Half is carried by free paths of over 5.0 nm, in modes that hold 0.43% of the heat capacity. Half is carried by phonons that are faster than 3.4 km/s, and half by those that live longer than 1.0 ps. These medians follow whichever modes still carry the heat, so more scattering can raise them.", "By frequency, in steps of 50 cm⁻¹ from zero, the shares of the heat are 33, 35, 10, 7, 4, 3, 2, 0 and 1%, with 5% above 450. By branch, counted from the lowest at each wavevector, the first 6 carry 12, 31, 8, 1, 8 and 1%, and the other 120 together 40%.", "These are the 8 modes with the largest shares of the heat on this mesh of 125 wavevectors, each with its number of equivalent wavevectors, its frequency, speed and lifetime, and their joint share: branch 2 at q = (1/5, 0, 0), ×6, 33 cm⁻¹, 3.9 km/s, 5.9 ps, 13.2%; branch 5 at q = (0, 0, 1/5), ×2, 73 cm⁻¹, 7.0 km/s, 1.6 ps, 5.5%; branch 3 at q = (1/5, 0, 0), ×6, 55 cm⁻¹, 5.6 km/s, 1.1 ps, 5.1%; branch 7 at q = (1/5, 0, 1/5), ×6, 93 cm⁻¹, 4.9 km/s, 1.1 ps, 4.0%; branch 2 at q = (1/5, 0, 1/5), ×6, 49 cm⁻¹, 3.8 km/s, 1.9 ps, 4.0%; branch 7 at q = (0, 1/5, 1/5), ×6, 96 cm⁻¹, 4.9 km/s, 1.0 ps, 3.8%; branch 1 at q = (1/5, 0, 1/5), ×6, 48 cm⁻¹, 3.5 km/s, 1.9 ps, 3.6%; branch 2 at q = (1/5, 1/5, 0), ×6, 56 cm⁻¹, 3.7 km/s, 2.0 ps, 3.3%. The modes nearest Γ also stand for the longer waves that the mesh misses, so their shares, and those of the lowest frequencies, depend on the mesh. The four-phonon rates are sampled at random, so the lifetime and share of a mode that is scattered mostly that way can be far off.", "It would be 20% higher without four-phonon scattering, the same with one isotope of each element, and the same by relaxation times. Tunnelling between modes gives 67% of it, or 0.83 W/(m K), which is left out of the shares of the heat above. Our own correction for the longest sound waves, which phono3py's mesh samples poorly, gives 7% of the conductivity. In grains of 100 nm, whose walls scatter every phonon, it is 1.21 W/(m K), or 98% as much. That includes 0.83 W/(m K) of tunnelling, which was calculated again with the walls' scattering added to the modes' widths. Of the heat in those grains, tunnelling aside, half is carried below 73 cm⁻¹ and nine tenths below 265, and the lowest three branches carry 48%. With tunnelling, the conductivity within such a grain is 1.16 W/(m K) along a, 1.16 along b and 1.31 along c. Tunnelling isn't calculated again for the mean values without four-phonon scattering and with one isotope of each element, but is held at 0.83 W/(m K).", "By the fitted force constants, the lowest optical mode at Γ is 57 cm⁻¹, with 62% of its kinetic energy on O (34% on O2 and 14% on O4) and 31% on Ca (18% on Ca2 and 10% on Ca3); and the lowest mode of the waves that double the cell, at M, is 51 cm⁻¹, with 66% of its kinetic energy on O (35% on O2 and 11% on O1) and 26% on Ca (16% on Ca3). A mode can be low because its atoms are heavy, so these shares needn't show which atom is held most loosely.", "At 600 K its phonons are strongly damped. Heat then also shifts their frequencies, which is left out, and can change the value by a third or more.", "A separate calculation of its harmonic spectrum, by frozen waves, found no imaginary mode at its own wavevectors."]}, "run_times": {"this_property": ["Drawing of randomly displaced supercells: 5 s on 4 vCPUs (AMD EPYC).", "r²SCAN single point, 52 runs: from 10 s (126 atoms, 4 k-points) to 79 s (210 atoms, 4 k-points) on 16 vCPUs, summing to 23 min.", "r²SCAN DFPT permittivity and Born charges with their ground state (42 atoms, 24 k-points, further k-points of its own for the field's response): 22 s on 16 vCPUs (AMD EPYC).", "phono3py and FourPhonon, phonon Boltzmann transport with three-phonon scattering and randomly sampled four-phonon processes, after a fit of force constants to given forces (42 atoms, 125 three-phonon q-points): 9.7 min on 16 vCPUs (AMD EPYC).", "Together these used 8.7 vCPU-hours."]}}